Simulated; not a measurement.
{"formula": "LaPtIn6", "space_group": "P4/mmm", "property": "orbital make-up of the electronic states", "method": {"name": "r²SCAN, with Löwdin's projections of the states", "program": "our DFT code", "known_error": "In our tests on 61 crystals, our DFT code and VASP agreed within 0.05 eV on a centre and 1 point on a share nine times in ten, but another choice of orbitals often changes a share by 10 to 60% of itself, and typically moves a centre by 0.1 eV, or by 0.3 for an early metal's d and 0.7 for a metal's p."}, "notes": ["Our DFT code projects the states on free atoms' orbitals, made orthogonal by Löwdin's method, and our own script averages over energy, so counts and shares are approximate.", "A shell's centre is the mean energy of the middle 80% of its filled states, over all its element's atoms, and its marks are the means around their 10% and 90% points. Its count includes its share of the bonds, so a formally empty shell has one too.", "Energies are from the Fermi level, and states are counted down to −12 eV, or −17 for La 5d, In 5s and In 5p. A shell may have gaps between its marks, so its centre is a mean and needn't be a level. Weight in a distant band can pull a mark far out, and the centre too.", "Densities of states are of both spins, and are converged to about 5%, except beside narrow peaks and in dips. Those at the Fermi level are averaged over about 0.1 eV, so beside a steep edge they take in its tail.", "The rest of the states lies in shells that aren't named, such as most elements' outer s, or in no orbital, as between the atoms. Most metals' empty p shells aren't projected on, so their neighbours' counts and shares take in part of that weight.", "The d shell of La is wide enough to take in part of the neighbours' states, so its weight in the filled states and at the Fermi level can be too high.", "The f shell of La is empty in the free atom, so its count is mixed in from other states, and its weight in the filled states and at the Fermi level depends much on the projection.", "These states are calculated without spin–orbit coupling, which would split In 5p and Pt 5d."], "structure": {"cell": {"a": 4.684, "c": 9.189}, "sites": [["La", "1a", 0, 0, 0], ["Pt", "1b", 0, 0, 0.5], ["In", "2h", 0.5, 0.5, 0.1466], ["In", "4i", 0, 0.5, 0.3352]], "relaxed_in": "r²SCAN", "starting_structure": "a calculated one from the Alexandria database"}, "values": {"filled_shells": {"La 5d": {"electrons_per_atom": 1.9, "centre_eV": -2.2, "lower_mark_eV": -6.4, "upper_mark_eV": -0.4}, "La 4f": {"electrons_per_atom": 0.2, "centre_eV": -1.01, "lower_mark_eV": -3.5, "upper_mark_eV": -0.1}, "Pt 5d": {"electrons_per_atom": 9.0, "centre_eV": -3.68, "lower_mark_eV": -5.1, "upper_mark_eV": -2.2}, "In 5s": {"electrons_per_atom": 1.0, "centre_eV": -6.25, "lower_mark_eV": -9.1, "upper_mark_eV": -2.2}, "In 5p": {"electrons_per_atom": 2.1, "centre_eV": -3.49, "lower_mark_eV": -7.7, "upper_mark_eV": -0.8}}, "states_at_the_fermi_level_per_eV_per_atom": 0.29, "mean_states_per_eV_per_atom_in_ranges_from_the_fermi_level": {"−1.5 to 0 eV": 0.35, "−0.3 to 0 eV": 0.31, "0 to 0.3 eV": 0.26, "0 to 1.5 eV": 1.44}, "shares_at_the_fermi_level_percent": {"In 5p": 52, "La 5d": 16, "In 5s": 14, "La 4f": 9, "Pt 5d": 4, "the rest": 5}, "states_at_the_fermi_level_per_eV_per_atom_of_its_element": {"La 5d": 0.38, "La 4f": 0.21, "Pt 5d": 0.09, "In 5s": 0.056, "In 5p": 0.2}}, "ground_state": {"method": "r²SCAN", "program": "our DFT code", "energy_above_hull_meV_per_atom": 48, "magnetic_order": "none"}, "notes_on_the_results": {"notes": ["Within 1.5 eV of the Fermi level the density of states, per eV and atom and averaged over about 0.1 eV, is highest (5.21) at +1.35 eV. Within 1.5 eV of the Fermi level it is lowest (0.24) at +0.20 eV."]}, "run_times": {"this_property": ["Our DFT code, r²SCAN single point with density of states (8 atoms, 256 k-points, 1,372-point k-mesh for the density of states): 13 s on 16 vCPUs (AMD EPYC)."]}}